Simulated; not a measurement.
{"fragment": "SiH3Cl", "formula": "SiH3Cl", "covered_by": "Cl*, 6 in the cell, or 5.7 a nm²", "face": "δ-Ni₂Si(100)", "about": "Part of a network of reactions for the thermal atomic layer deposition of Ni2Si on itself. The slab was cut from the crystal at rev-vdW-DF2's lattice (a = 5.016, b = 3.715, c = 7.040 Å), and is 6.9 Å thick, with its lowest 44% of atoms held and Ni outermost. In rev-vdW-DF2 it had the lowest surface energy, by only 1 to 3%, of 57 endings of 9 low-index faces that aren't polar, each in its smallest cell, at chemical potentials midway between those of the film's equilibria with its two neighbouring solids. In rev-vdW-DF2's tests of this slab with Cl, CO and an adatom, a finer k-mesh than the energies' moved an energy of adsorption by up to 0.007 eV (0.5%), a wider cell (where the site was the same) by 0.009 eV (0.7%), and more held layers by 0.07 eV (5.0%), where the percentages are of those energies' mean size. The film is taken to be this form of the crystal, though it may grow in another, or be amorphous.", "method": "Plane-wave PAW DFT in our DFT code. rev-vdW-DF2 made the structures and vibrations, from starts that learned potentials proposed, and r²SCAN+rVV10, optB88-vdW and RPBE are single points on those structures. optB88-vdW is close kin to rev-vdW-DF2, so their agreement shows little. RPBE has no dispersion, so it binds large fragments too weakly, to the slab and to each other. A star marks what is adsorbed. Energies are electronic, with no zero-point energy unless they say so. PET-MAD ran with D3 dispersion. The slab is Ni48Si24, with its lowest 32 atoms held, in a cell of 1.05 nm² by 25 Å, with a dipole correction. Its k-mesh is 2×2 shifted for structures and 3×3 for energies, which are extrapolated from a Gaussian smearing of 0.2 eV. Each energy had a search for lower electronic states. rev-vdW-DF2's also tested for a magnet, and the other methods have spin only where it found one. In a bond or a structure the slab's atoms are marked (s) and the layer's (l), and z is from the slab's highest atom under the layer alone. Atoms count as bonded within 1.22 times the sum of their covalent radii plus 0.1 Å, and hollows of different stacking aren't told apart. Wavenumbers are with the slab held still, so by the reduced mass the stretch of a bond to one of its atoms is too low, by up to about half where that atom is much the lighter. The layer is held still too, so the stretch of a heavy atom's bond to one of its light atoms can be several times too low. The layer's copies are spectators, and whatever the equation names is added to them. Every structure has that same count, which stay whole on the slab but are arranged anew, and its energy is taken against the layer alone, as its own search arranged it, which needn't be the lowest way. What is added can squeeze the spectators into the rest of a small cell, which can cost more than on a wide face at this coverage. Only a metal atom that is added, bare or in a complex, may bond to spectators, and not if one of its ligands is their like. Any other bond to one counts as another species, and so as another step. Whether such a layer would form, or last at a process's temperature, isn't tested here.", "the_layer_alone_in_rev-vdW-DF2": {"copies_by_their_bonds": {"Cl to 2 Ni": 4, "Cl to 1 Ni and 1 Si": 2}}, "known_errors": ["Against 9 binding energies of H, O and small molecules on Ru, Rh and Ir, derived from measurements, the mean absolute error was 0.33 eV (29% of the mean size) in rev-vdW-DF2, 0.49 (43%) in r²SCAN+rVV10, 0.33 (29%) in optB88-vdW and 0.29 (25%) in RPBE. In rev-vdW-DF2, all of them were too strong. RPBE's error is mostly that of NH₃ and two alkanes, which it binds too weakly or not at all. In rev-vdW-DF2, 7 differences between them of over 0.2 eV (0.61 on average) were 25% off, and 100% had the right sign. So rev-vdW-DF2 missed our pass mark (0.2 eV and 25%, with differences under 50% off and 85% right in sign). Trends between faces are barely tested. No measured case had a halogen, a precursor or a large ligand, or was on Mo or a compound.", "That check is of clean faces. Among spectators only two values were checked, water's binding among O on Ru and CO's barrier to burning among O on Rh (with 0.44 of a layer, against the measured 0.5), and the mean absolute error was 0.18 eV (20% of the mean size) in rev-vdW-DF2, 0.33 (37%) in r²SCAN+rVV10, 0.18 (21%) in optB88-vdW and 0.27 (30%) in RPBE. These are too few for a pass.", "A lower arrangement may exist. A fragment that is no step's reactant has seldom had such a start.", "Of 161 random states and tops on covered faces, a search twice as long from another seed found one lower by over 0.1 eV for 29 (18%), by 1.12 eV at most, and only a higher one for 25. It found one for 1 of the 2 that had none.", "In 14 random cases with no spin in the narrower cells, VASP's r²SCAN+rVV10 gave the saddles' heights over their two ends within 0.008 eV of this program's on average (1.0% of their mean size), and 0.04 eV at worst."], "search": "The learned potential PET-MAD relaxed 56 starts, and then 32 changes to the lowest. The starts brought the free molecule down onto the layer or into a hole in it, or took its poses from the clean face, so a lower form may lie behind a barrier. Some were set aside, as it broke up (5 starts). Another learned potential relaxed the lowest again. DFT relaxed 4 of the proposed structures.", "reaction": "SiH3Cl(g) → SiH3Cl*", "its_energy_eV": {"covered": {"rev-vdW-DF2": -1.42, "r²SCAN+rVV10": -1.74, "optB88-vdW": -1.32, "RPBE": -0.45, "range": "1.29 eV, 105% of their mean size (0.42 eV without RPBE)", "signs": "agree"}, "clean": {"rev-vdW-DF2": -1.84, "r²SCAN+rVV10": -2.12, "optB88-vdW": -1.7, "RPBE": -1.07}}, "rise_from_the_clean_face_eV": {"rev-vdW-DF2": 0.43, "r²SCAN+rVV10": 0.38, "optB88-vdW": 0.38, "RPBE": 0.61, "range": "0.23 eV, 51% of their mean size (0.05 eV without RPBE)", "signs": "agree"}, "entrance": "PET-MAD pressed the molecule through the layer onto the slab and lifted it off in several ways, and DFT relaxed only the highest point of the lowest one or two, with the height of its centre held and springs that keep its bonds from stretching far, which can raise it. A point whose layer then moved by over 0.8 Å is passed over, so the easiest way in may be lower. It lay 2.5 Å from the slab, and at -0.40 eV against the free molecule in rev-vdW-DF2. So no clear barrier over the gas was seen, but the potential may hide one further in. In rev-vdW-DF2 it takes 0.5 eV/Å to hold it there, so it's on a steep slope, and the top lies elsewhere.", "in_rev-vdW-DF2": {"bonded": "Si to 2 Ni; H to 1 Ni (×2)", "bonded_on_the_clean_face": "Si to 2 Ni; H to 1 Ni (×2); Cl to 1 Ni", "bonds_to_the_slab_Å": {"Si1–Ni(s)": [2.25, 2.36], "H3–Ni(s)": [1.55], "H4–Ni(s)": [1.55]}, "own_bonds_Å": {"Si1–H2": 1.48, "Si1–H3": 1.72, "Si1–H4": 1.74, "Si1–Cl5": 2.06}, "bader_charge_e": 0.09, "bader_charges_e": {"Si1": 2.22, "H2": -0.61, "H3": -0.41, "H4": -0.38, "Cl5": -0.73}, "work_function_eV": {"the_layer_alone": 5.86, "with_it": 5.68}, "wavenumbers_cm-1": "53 76 129 189 275 396 470 528 688 769 1000 1066 1660 1715 2203", "to_the_nearest_spectators_Å": ["H3–Cl(l) 2.68", "H2–Cl(l) 2.77", "H4–Cl(l) 3.12"], "structure_Å": "Si1 0.00 0.00 1.63; H2 -0.88 0.94 2.36; H3 1.13 1.13 1.00; H4 -1.08 -1.34 1.40; Cl5 1.25 -0.86 3.03; Ni(s) 0.88 0.65 -0.46; Ni(s) -0.81 -1.16 -0.11; Cl(l) 3.08 2.89 1.51; Cl(l) -2.58 2.93 1.45; Cl(l) -3.16 -3.67 1.17"}, "doubts": ["Some of these results are doubtful; see the notes after them."], "notes_on_the_results": {"doubts": ["On PET-MAD 8 of 40 starts of SiH3Cl* on the clean face broke up, so it may split as it lands. Its state is only the lowest that stayed whole."]}, "run_times": ["a search for a fragment's layers with the learned potential PET-MAD (86 atoms): 2,637 s on 16 vCPUs (AMD EPYC).", "anneals by molecular dynamics, and relaxations with a learned potential, and not DFT (78 atoms): 63 s on one shared H100.", "relaxations with a learned potential, and not DFT, 2 runs (78 to 83 atoms): 1 to 2 s each on one shared H100.", "rev-vdW-DF2 relaxation of a slab in our DFT code, 9 runs (78 to 83 atoms): 54 to 535 s each on 16 vCPUs (AMD EPYC, Intel Xeon).", "rev-vdW-DF2 single point on a slab in our DFT code, with a search for lower electronic states, 5 runs (78 to 83 atoms): 24 to 1,127 s each on 16 vCPUs (AMD EPYC, Intel Xeon).", "a search for a fragment's poses with the learned potential PET-MAD (77 atoms): 383 s on 16 vCPUs (AMD EPYC).", "a search for a fragment's poses among spectators with the learned potential PET-MAD (83 atoms): 848 s on 16 vCPUs (Intel Xeon).", "r²SCAN+rVV10 single point on a slab in our DFT code, with a search for lower electronic states, 3 runs (78 to 83 atoms): 133 to 142 s each on 16 vCPUs (AMD EPYC).", "optB88-vdW single point on a slab in our DFT code, with a search for lower electronic states, 3 runs (78 to 83 atoms): 46 to 83 s each on 16 vCPUs (AMD EPYC, Intel Xeon).", "RPBE single point on a slab in our DFT code, with a search for lower electronic states, 3 runs (78 to 83 atoms): 35 to 69 s each on 16 vCPUs (AMD EPYC, Intel Xeon).", "rev-vdW-DF2 force constants of an adsorbate by finite differences in our DFT code (83 atoms): 998 s on 16 vCPUs (Intel Xeon).", "rev-vdW-DF2 relaxation with a molecule's height held in our DFT code, with the learned potential PET-MAD choosing the steps, 2 runs (83 atoms): 61 to 78 s each on 16 vCPUs (AMD EPYC)."]}